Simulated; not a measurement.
{"formula": "Pd2Si", "space_group": "P-62m", "property": "relaxed structure and ground state", "method": {"name": "PBE", "program": "VASP 6.6.1", "in_general": "The crystal is relaxed with density functional theory in VASP, a plane-wave PAW code, using PBE, a GGA functional, with spin. DFT starts from a learned potential's guess (PET-MAD or PET-OMat) where that lies near the starting structure, and from the starting structure too where the guess goes far. A few collinear magnetic orders are tried wherever a moment survives, and the relaxation keeps the starting symmetry unless such an order lowers it. All this is at 0 K, for perfectly ordered crystals, without zero-point energy, spin–orbit coupling, a Hubbard U or long-range dispersion forces. VASP gives the energies, forces and stresses, and our own optimiser moves the atoms and the cell, with the stress corrected for the finite cutoff."}, "values": {"volume_Å3_per_atom": 14.43, "density_g_per_cm3": 9.24, "formation_energy_eV_per_atom": -0.691, "band_gap_eV": 0.0, "magnetic_order": "none"}, "structure": {"cell": {"a": 6.519, "c": 3.529}, "sites": [["Pd", "3f", 0.3939, 0, 0], ["Pd", "3g", 0.7352, 0, 0.5], ["Si", "1a", 0, 0, 0], ["Si", "2d", "1/3", "2/3", 0.5]], "relaxed_in": "PBE", "starting_structure": "a measured one from the Crystallography Open Database", "before_relaxation": {"space_group": "P-62m", "cell": {"a": 6.496, "c": 3.433}, "sites": [["Pd", "3f", 0.3938, 0, 0], ["Pd", "3g", 0.7364, 0, 0.5], ["Si", "1a", 0, 0, 0], ["Si", "2d", "1/3", "2/3", 0.5]]}}, "measured": ["Measured at an unlisted temperature: a = 6.496 Å and c = 3.433 Å (Acta Chemica Scandinavica 20, 2381, 1966; COD 9017376). The relaxed volume is 3.5% larger. In the measured cell, the relaxed fractional coordinates put every atom within 0.01 Å of its measured place."], "notes_on_the_results": {"notes": ["Relaxed Pd₂Si: space group P-62m, 9 atoms in the primitive cell, 14.43 Å³ per atom, 9.24 g/cm³", "Neighbours: Pd1 has 5 Si (1 at 2.57 and 4 at 2.67 Å) and 6 Pd (2 at 2.84 and 4 at 2.87 Å). Pd2 has 4 Si (2 at 2.43 and 2 at 2.47 Å) and 8 Pd (2 at 2.84, 4 at 2.87 and 2 at 2.99 Å) [distorted cuboctahedron]. Si1 has 9 Pd (6 at 2.47 and 3 at 2.57 Å) [tricapped trigonal prism]. Si2 has 9 Pd (3 at 2.43 and 6 at 2.67 Å). The shortest Si–Si distance is 3.53 Å.", "Formation energy: −0.691 eV per atom, from fcc Pd (space group Fm-3m, ferromagnetic in PBE, unlike the real metal) and Si (space group Fd-3m).", "Magnetism: no moments. No lower state came from starting with parallel spins.", "Band gap (PBE): none, so it is a metal. Its electrons could fill whole bands, but these overlap the next by at least 1.62 eV. The density of states at the Fermi level, averaged over about 0.1 eV, is 0.21 per eV per atom."]}, "run_times": {"this_calculation": ["VASP, PBE single point, 4 runs (9 atoms): from 26 s (225 k-points, light settings) to 66 s (225 k-points, spin-polarised, light settings) on 16 vCPUs, summing to 2.7 min.", "The learned potential PET-OMat, finite-difference Hessian to precondition DFT's relaxation, 2 runs (9 atoms): 9 to 12 s each on 4 vCPUs (AMD EPYC).", "VASP, PBE relaxation, 2 runs (9 atoms, 3 steps): 87 s (396 k-points) and 1.8 min (225 k-points) on 16 vCPUs.", "VASP, PBE single point with band energies (9 atoms, 396 k-points, bands at 98 k-points): 68 s on 16 vCPUs (Intel Xeon).", "Together these used 1.9 vCPU-hours."]}}